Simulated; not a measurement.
{"formula": "AgSbSe2", "space_group": "Cm", "property": "band gap", "method": {"name": "HSE06, without phonons or spin–orbit coupling, but for the values that name the coupling", "program": "dft", "known_error": "In our tests HSE06 closed several narrow gaps, of up to 0.3 eV, and an optical one of 0.75 eV. A zero can also be false where the real crystal has a lower symmetry."}, "notes": ["The calculation keeps the crystal's symmetry, so it could miss a gap that needs orbitals or charges to order, or atoms to pair.", "The remaining notes are on the crystal's structure and ground state.", "r²SCAN+rVV10 puts Cu's and Ag's filled d levels too high, so such a compound's gap is typically 0.6 to 1.1 eV too narrow, and can close."], "caution": "The crystal's structure or ground state is in some doubt; see the notes after the results.", "values": {"band_gap_eV": 0.0, "band_gap_with_spin_orbit_eV": 0.0}, "measured": ["Measured on AgSbSe2 (rocksalt (B1), Fm-3m): band gap 0.6 eV.", "Measured on AgSbSe2 (Fm-3m): band gap 0.58 eV (298 K)."], "structure": {"cell": {"a": 5.693, "b": 5.677, "c": 6.043, "beta": 90.83}, "sites": [["Ag", "2a", 0, 0, 0], ["Sb", "2a", 0.4993, 0, 0.4916], ["Se", "2a", 0.4933, 0, 0.0736], ["Se", "2a", 0.9808, 0, 0.5526]], "relaxed_in": "r²SCAN+rVV10", "starting_structure": "a calculated one from the Open Quantum Materials Database"}, "ground_state": {"method": "r²SCAN+rVV10", "program": "dft", "energy_above_hull_meV_per_atom": 32, "band_gap_eV": 0.0, "band_gap_with_spin_orbit_eV": 0.0, "magnetic_order": "none"}, "notes_on_the_results": {"notes": ["The bands touch, cross or nearly do, so any gap is under 0.05 eV.", "The band edges aren't followed once the gap has closed, so how far the bands overlap or have crossed is unknown.", "When HSE06 is made self-consistent with spin–orbit coupling, any gap is still under 0.05 eV.", "The remaining notes are on the crystal's structure and ground state.", "The crystal's relaxation began in space group Cc with 8 atoms in the primitive cell, and ended within 0.03 Å of the higher symmetry of space group Cm.", "The crystal lies 32 meV per atom above another structure of this formula, one built by analogy in space group C2/c."]}, "run_times": {"this_property": ["HSE06 single point with band energies, 4 runs (4 atoms, 196 k-points): from 13 s (bands at 10 k-points) to 47 s (bands at 14 k-points) on 16 vCPUs, summing to 88 s.", "HSE06 single point (4 atoms, 196 k-points): 8 s on 16 vCPUs (AMD EPYC).", "HSE06+SOC single point with band energies (4 atoms, 196 k-points, bands at 3 k-points): 93 s on 16 vCPUs (AMD EPYC).", "Together these used 50 vCPU-minutes."]}}